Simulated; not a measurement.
{"material": "amorphous Si₀.₆Hf₀.₄O₁.₄₅N₀.₃₆ on monolayer WS₂", "family": "amorphous insulators on monolayer channels", "design": {"channel": "WS2", "host": "Si", "guest": "Hf", "share": 0.4, "nitrogen": 0.2}, "what": "one periodic stack of amorphous Si₀.₆Hf₀.₄O₁.₄₅N₀.₃₆ and monolayer WS₂, with two interfaces", "formula": "Hf17W12H8N16O66S24Si26", "method": "A stack is periodic, with one perfect trigonal prismatic sheet of 12 formula units between the two faces of a film of the insulator. The film was melted and quenched alone by the learned potential PET-MAD, with every mass set to 25 u, and four hydrogens on each face, which extra anions balance (two H₂O in an oxide). Restraints kept it within 21 Å, the anions apart, and each hydrogen on an anion near its face. That potential, with D3's dispersion, laid the sheet on the film and set the stack's height. Then r²SCAN+rVV10 relaxed its atoms for up to about eight steps at Γ, and r²SCAN at one other k-point lined up the sheet and the film's middle by the potentials at their atoms. The insulator's edges are medians over 6 cells of the glass alone, which PET-MAD quenched and r²SCAN relaxed. They are from PBE0 with 1/ε∞ of exact exchange, in one snapshot of PET-MAD's zero-point and 300 K vibrations. The sheet is cut from the 2H crystal, as r²SCAN+rVV10 relaxes that. Its edges are the free sheet's in HSE06, each moved as spin–orbit coupling moves r²SCAN's. The code is our DFT code, but for the crystal, the spin–orbit shifts and the glass's ε∞, which are VASP's.", "check_against_measurements": {"summary": "This method failed its check, against 20 barriers for holes by photoemission on MoS₂ and WS₂ of one or more layers. A change of insulator was 1.31 eV off (root mean square), where 0.5 was allowed and predicting no change gives 1.28. The values were 1.0 eV off, and the worst, one each of TiO₂ and ZnO, 2.5 eV. Three changes of channel on silica were 0.95 eV off, against 0.57. Six conduction edges by internal photoemission were from 0.4 eV too low to 1.4 eV too high. These figures are from before hydrogen was tethered to the anions in the melt. The channel's gap, which the barrier for electrons subtracts, is unchecked, as are the density, the permittivity and the bonds.", "properties": {}}, "caveats": ["The barriers rest on the dipoles of the film's faces, which the potential and the assumed amount of hydrogen set, and the standard errors leave that out. The potential feels no long-range field, and nothing keeps a film unpolarised. So a stack's barriers are for the film's middle, between faces whose own can differ by 2 eV. An insulator that is grown on a sheet may meet it quite differently, and its screening of the sheet's gap isn't included.", "A stack has a gap if r²SCAN gives it over 0.3 eV at its one k-point. The others are averaged in, and the mean is unsound if they are the majority.", "By our own rule, a cell is partly crystallised if its cations' strongest Bragg peak is over half a perfect crystal's. Glassy ones have 0.15 to 0.4 of it, and some lie between.", "The hybrid's gaps of these glasses can miss those of real films by about 2 eV either way. Silica's is 9.9 eV against a measured 8.9 (Afanas'ev and Stesmans, 2000).", "The quick quench leaves defects in some films, such as molecules of water, or silicon with under four anions."], "against_photoemission": "This very pair wasn't compared. In the check's SiO₂ on monolayer WS₂, the barrier for holes is 0.97 eV above one group's measured value. In the check's SiO₂ on multilayer WS₂, the insulator's conduction edge over the channel's valence edge is 0.59 eV above one group's measured value, and the barrier for holes is 0.85 eV above one group's measured value. Nitrogen moves the valence edge, and this design may miss by another amount.", "this_stack": {"electron_barrier_ev": 2.54, "hole_barrier_ev": 1.679, "r2scan_gap_at_one_k_point_ev": 2.45}, "mean_of_all_stacks": {"electron_barrier_ev": 1.906, "hole_barrier_ev": 2.307, "percent_with_a_gap": 93.75}, "partly_crystallised": false, "strongest_bragg_peak_of_the_cations": 0.225, "closest_pair_across_without_hydrogen": {"atoms": "S–O", "angstrom": 2.98}, "hydrogens_on_no_anion": 0, "oxygens_with_two_or_more_hydrogens": 1, "silicons_with_under_four_anions": 0, "quench_ps": 14.7, "structure_from_learned_potential": {"lattice_angstrom": [[10.97, 0.0, 0.0], [-5.485, 9.5, 0.0], [0.0, 0.0, 26.543]], "sites_fractional": [["W", 0.1635, 0.6556, 0.0468], ["S", 0.8293, 0.3212, 0.9885], ["S", 0.8314, 0.3239, 0.1065], ["W", 0.3305, 0.9895, 0.0481], ["S", 0.9967, 0.6565, 0.9881], ["S", 0.9968, 0.6546, 0.1054], ["W", 0.1638, 0.156, 0.048], ["S", 0.8308, 0.8229, 0.9906], ["S", 0.831, 0.8225, 0.107], ["W", 0.3302, 0.4886, 0.0477], ["S", 0.9962, 0.1543, 0.9892], ["S", 0.9975, 0.1573, 0.1069], ["W", 0.497, 0.8226, 0.0484], ["S", 0.1641, 0.4888, 0.9882], ["S", 0.1632, 0.4892, 0.1052], ["W", 0.4969, 0.3226, 0.048], ["S", 0.164, 0.9895, 0.9892], ["S", 0.1636, 0.9891, 0.1069], ["W", 0.6627, 0.6551, 0.0485], ["S", 0.3306, 0.3225, 0.9889], ["S", 0.3303, 0.3229, 0.1069], ["W", 0.8304, 0.9902, 0.0487], ["S", 0.4969, 0.656, 0.9899], ["S", 0.4962, 0.6557, 0.1072], ["W", 0.6639, 0.1565, 0.0484], ["S", 0.3322, 0.8238, 0.989], ["S", 0.329, 0.8215, 0.1066], ["W", 0.83, 0.4886, 0.0471], ["S", 0.4974, 0.156, 0.9894], ["S", 0.4969, 0.1563, 0.1071], ["W", 0.9984, 0.8227, 0.0479], ["S", 0.6626, 0.49, 0.989], ["S", 0.6644, 0.4893, 0.1068], ["W", 0.9964, 0.3222, 0.0473], ["S", 0.6638, 0.9896, 0.99], ["S", 0.6634, 0.9896, 0.1074], ["O", 0.9366, 0.0947, 0.6012], ["O", 0.8219, 0.1924, 0.7638], ["Hf", 0.6797, 0.9419, 0.2907], ["O", 0.1643, 0.9973, 0.7563], ["O", 0.9651, 0.5628, 0.8433], ["O", 0.5512, 0.3978, 0.539], ["O", 0.7558, 0.8634, 0.7906], ["O", 0.7827, 0.8445, 0.4771], ["O", 0.8064, 0.7413, 0.5783], ["O", 0.5085, 0.2536, 0.6213], ["Si", 0.4746, 0.8772, 0.3979], ["Si", 0.9163, 0.287, 0.7169], ["Hf", 0.6774, 0.2005, 0.3869], ["O", 0.0225, 0.6832, 0.2156], ["Si", 0.5938, 0.2923, 0.5684], ["O", 0.4163, 0.1749, 0.7979], ["Si", 0.4103, 0.3161, 0.3763], ["Si", 0.8666, 0.2653, 0.2758], ["Si", 0.4337, 0.2223, 0.6763], ["Si", 0.3889, 0.7925, 0.7828], ["O", 0.0271, 0.8355, 0.3024], ["Hf", 0.6328, 0.2193, 0.7563], ["Si", 0.0815, 0.7458, 0.2732], ["O", 0.4508, 0.9842, 0.4353], ["N", 0.1424, 0.5135, 0.2196], ["O", 0.0263, 0.2911, 0.411], ["O", 0.2782, 0.2201, 0.6707], ["N", 0.939, 0.2994, 0.5153], ["Si", 0.3238, 0.0311, 0.7635], ["O", 0.7572, 0.8657, 0.2286], ["Si", 0.818, 0.7423, 0.6388], ["Hf", 0.6378, 0.7058, 0.8363], ["Hf", 0.0496, 0.1918, 0.3542], ["Hf", 0.6964, 0.665, 0.5176], ["O", 0.4497, 0.9817, 0.6136], ["O", 0.8646, 0.3772, 0.2341], ["O", 0.661, 0.7648, 0.3346], ["O", 0.1884, 0.8345, 0.6792], ["Si", 0.4571, 0.7287, 0.5684], ["Si", 0.9527, 0.9553, 0.4677], ["N", 0.6043, 0.9862, 0.3571], ["Si", 0.3266, 0.7341, 0.307], ["N", 0.6654, 0.6344, 0.6708], ["O", 0.5039, 0.4481, 0.3399], ["Si", 0.1886, 0.3009, 0.6756], ["Hf", 0.0323, 0.8324, 0.7134], ["O", 0.482, 0.4825, 0.8576], ["Hf", 0.4975, 0.6401, 0.6955], ["N", 0.4907, 0.8172, 0.7294], ["Hf", 0.0283, 0.8262, 0.3773], ["Hf", 0.498, 0.5835, 0.295], ["O", 0.0506, 0.9005, 0.4958], ["N", 0.9227, 0.9028, 0.6683], ["O", 0.531, 0.5842, 0.7682], ["O", 0.7748, 0.1054, 0.4337], ["O", 0.752, 0.0137, 0.6812], ["O", 0.22, 0.1404, 0.5481], ["O", 0.7622, 0.3666, 0.574], ["O", 0.2854, 0.636, 0.5704], ["O", 0.5024, 0.7541, 0.6282], ["Hf", 0.7339, 0.9023, 0.3963], ["Hf", 0.3753, 0.8609, 0.6709], ["O", 0.2687, 0.5642, 0.3121], ["O", 0.4653, 0.7769, 0.8345], ["Si", 0.9044, 0.0474, 0.659], ["O", 0.7912, 0.2766, 0.3272], ["Si", 0.9152, 0.4208, 0.5454], ["N", 0.6996, 0.4103, 0.7954], ["Si", 0.9285, 0.2129, 0.4608], ["O", 0.7924, 0.3272, 0.6972], ["O", 0.7316, 0.5648, 0.4641], ["Hf", 0.3664, 0.319, 0.5007], ["Si", 0.1904, 0.4387, 0.2665], ["Si", 0.185, 0.5338, 0.6142], ["O", 0.3346, 0.7767, 0.3657], ["O", 0.195, 0.3835, 0.6218], ["N", 0.4287, 0.0785, 0.7086], ["O", 0.2488, 0.3872, 0.5227], ["O", 0.2762, 0.4337, 0.7167], ["O", 0.2639, 0.6282, 0.7759], ["O", 0.4048, 0.3794, 0.4314], ["O", 0.309, 0.1084, 0.4681], ["N", 0.4811, 0.2063, 0.3844], ["O", 0.6556, 0.815, 0.8972], ["O", 0.4729, 0.7757, 0.2768], ["Si", 0.3652, 0.0631, 0.4165], ["Si", 0.4452, 0.9823, 0.5536], ["O", 0.8576, 0.0341, 0.3335], ["O", 0.7654, 0.1147, 0.2496], ["O", 0.2249, 0.9465, 0.39], ["N", 0.9998, 0.1169, 0.486], ["Si", 0.8433, 0.5747, 0.8124], ["O", 0.3088, 0.883, 0.7856], ["O", 0.3309, 0.4332, 0.2532], ["Hf", 0.6967, 0.9743, 0.7538], ["O", 0.7795, 0.6509, 0.8478], ["O", 0.9055, 0.659, 0.6539], ["O", 0.6258, 0.6033, 0.2386], ["O", 0.4966, 0.8731, 0.5373], ["N", 0.0387, 0.3015, 0.29], ["O", 0.246, 0.2285, 0.356], ["Si", 0.0015, 0.53, 0.236], ["O", 0.025, 0.4745, 0.5943], ["O", 0.9595, 0.647, 0.4122], ["O", 0.9346, 0.5428, 0.506], ["Si", 0.2074, 0.0089, 0.516], ["N", 0.2459, 0.6212, 0.6703], ["N", 0.8989, 0.6535, 0.7551], ["O", 0.5795, 0.0392, 0.7909], ["O", 0.5404, 0.7966, 0.4277], ["Hf", 0.7621, 0.5154, 0.7031], ["O", 0.2816, 0.925, 0.5367], ["O", 0.036, 0.4392, 0.7362], ["O", 0.5378, 0.1465, 0.5358], ["O", 0.7862, 0.3684, 0.4309], ["N", 0.0122, 0.2097, 0.6916], ["Si", 0.8542, 0.5278, 0.4516], ["O", 0.0171, 0.5853, 0.2958], ["N", 0.5427, 0.3537, 0.7156], ["N", 0.9531, 0.9475, 0.4037], ["O", 0.2514, 0.8079, 0.2769], ["Hf", 0.5056, 0.3904, 0.7903], ["Hf", 0.0677, 0.2297, 0.5505], ["Si", 0.1994, 0.5372, 0.726], ["O", 0.5162, 0.6434, 0.5374], ["H", 0.7202, 0.7618, 0.2248], ["H", 0.2167, 0.585, 0.1965], ["H", 0.5894, 0.5364, 0.2114], ["H", 0.7962, 0.9159, 0.1977], ["H", 0.7357, 0.8483, 0.9192], ["H", 0.4804, 0.4515, 0.8918], ["H", 0.5065, 0.8536, 0.8585], ["H", 0.9592, 0.5639, 0.8794]]}, "structure_after_r2scan": {"lattice_angstrom": [[10.97, 0.0, 0.0], [-5.485, 9.5, 0.0], [0.0, 0.0, 26.543]], "sites_fractional": [["W", 0.0864, 0.5607, 0.0533], ["S", 0.7525, 0.2277, 0.9942], ["S", 0.7535, 0.2285, 0.1126], ["W", 0.2533, 0.896, 0.0532], ["S", 0.92, 0.5614, 0.9941], ["S", 0.9197, 0.56, 0.1123], ["W", 0.0866, 0.0614, 0.0533], ["S", 0.7541, 0.7281, 0.995], ["S", 0.7542, 0.7283, 0.1127], ["W", 0.2532, 0.395, 0.0534], ["S", 0.9193, 0.0608, 0.9944], ["S", 0.9199, 0.0619, 0.1126], ["W", 0.4205, 0.7288, 0.0535], ["S", 0.0868, 0.3947, 0.994], ["S", 0.0861, 0.3939, 0.1122], ["W", 0.4197, 0.2285, 0.0536], ["S", 0.0864, 0.8948, 0.9941], ["S", 0.0871, 0.8956, 0.1126], ["W", 0.5865, 0.5619, 0.0537], ["S", 0.2534, 0.2284, 0.9943], ["S", 0.253, 0.2284, 0.1126], ["W", 0.7523, 0.8948, 0.0537], ["S", 0.4206, 0.5621, 0.9942], ["S", 0.4196, 0.5618, 0.113], ["W", 0.5863, 0.0619, 0.0538], ["S", 0.2534, 0.7284, 0.9943], ["S", 0.2534, 0.7294, 0.1116], ["W", 0.7532, 0.3947, 0.0533], ["S", 0.4205, 0.0625, 0.9943], ["S", 0.4194, 0.062, 0.1127], ["W", 0.9208, 0.7282, 0.0537], ["S", 0.5862, 0.3954, 0.9944], ["S", 0.5868, 0.395, 0.1127], ["W", 0.9197, 0.2283, 0.0532], ["S", 0.586, 0.8959, 0.9947], ["S", 0.586, 0.8951, 0.1132], ["O", 0.9573, 0.1225, 0.6], ["O", 0.8403, 0.2137, 0.7631], ["Hf", 0.7001, 0.9723, 0.2876], ["O", 0.1834, 0.0188, 0.7566], ["O", 0.9899, 0.5826, 0.8391], ["O", 0.5603, 0.4119, 0.5393], ["O", 0.7787, 0.8867, 0.7894], ["O", 0.8063, 0.8743, 0.4721], ["O", 0.8249, 0.771, 0.5774], ["O", 0.5356, 0.276, 0.6222], ["Si", 0.4939, 0.9042, 0.3954], ["Si", 0.9373, 0.3104, 0.717], ["Hf", 0.6983, 0.2288, 0.3839], ["O", 0.0531, 0.7141, 0.2109], ["Si", 0.612, 0.3138, 0.5674], ["O", 0.4376, 0.1969, 0.7971], ["Si", 0.4319, 0.3453, 0.375], ["Si", 0.8887, 0.2934, 0.2728], ["Si", 0.4549, 0.2453, 0.6759], ["Si", 0.4157, 0.8196, 0.7822], ["O", 0.0511, 0.8668, 0.2978], ["Hf", 0.6531, 0.2409, 0.7556], ["Si", 0.1068, 0.7774, 0.2689], ["O", 0.4703, 0.011, 0.4329], ["N", 0.168, 0.5401, 0.2164], ["O", 0.0454, 0.3175, 0.4077], ["O", 0.3003, 0.2446, 0.6693], ["N", 0.9541, 0.3224, 0.5126], ["Si", 0.3434, 0.0531, 0.7628], ["O", 0.7843, 0.8943, 0.2278], ["Si", 0.8363, 0.7685, 0.6382], ["Hf", 0.6635, 0.729, 0.8355], ["Hf", 0.0699, 0.2166, 0.3522], ["Hf", 0.7191, 0.7025, 0.5157], ["O", 0.4531, 0.9967, 0.6125], ["O", 0.8904, 0.4077, 0.231], ["O", 0.682, 0.7937, 0.3322], ["O", 0.2052, 0.8554, 0.6796], ["Si", 0.4741, 0.7513, 0.5685], ["Si", 0.9769, 0.9868, 0.4635], ["N", 0.6219, 0.0132, 0.354], ["Si", 0.348, 0.7618, 0.3049], ["N", 0.6841, 0.6597, 0.6704], ["O", 0.5268, 0.478, 0.3388], ["Si", 0.2097, 0.3244, 0.6749], ["Hf", 0.0505, 0.8565, 0.7131], ["O", 0.5114, 0.5081, 0.858], ["Hf", 0.5155, 0.6601, 0.6958], ["N", 0.5136, 0.8401, 0.7283], ["Hf", 0.0477, 0.8552, 0.3731], ["Hf", 0.5195, 0.6116, 0.2937], ["O", 0.0702, 0.9278, 0.4922], ["N", 0.9426, 0.9289, 0.6675], ["O", 0.5517, 0.6061, 0.7683], ["O", 0.7939, 0.1337, 0.4303], ["O", 0.7724, 0.0408, 0.6796], ["O", 0.2361, 0.1641, 0.5461], ["O", 0.7815, 0.394, 0.5711], ["O", 0.3025, 0.6597, 0.5704], ["O", 0.5175, 0.7753, 0.6284], ["Hf", 0.7542, 0.9307, 0.3931], ["Hf", 0.3911, 0.881, 0.6708], ["O", 0.2881, 0.5916, 0.3095], ["O", 0.489, 0.8016, 0.8343], ["Si", 0.9247, 0.073, 0.6576], ["O", 0.8105, 0.3036, 0.3238], ["Si", 0.9337, 0.4454, 0.5428], ["N", 0.7193, 0.4323, 0.7949], ["Si", 0.9474, 0.24, 0.4576], ["O", 0.8154, 0.3522, 0.6969], ["O", 0.7476, 0.5862, 0.4676], ["Hf", 0.3827, 0.3447, 0.4995], ["Si", 0.2124, 0.464, 0.2645], ["Si", 0.2025, 0.5556, 0.6139], ["O", 0.3532, 0.8017, 0.3638], ["O", 0.2157, 0.4076, 0.6216], ["N", 0.4477, 0.1004, 0.7081], ["O", 0.2669, 0.414, 0.523], ["O", 0.2968, 0.4565, 0.7163], ["O", 0.2908, 0.6538, 0.775], ["O", 0.4259, 0.4074, 0.4303], ["O", 0.3292, 0.1362, 0.466], ["N", 0.5007, 0.2335, 0.3823], ["O", 0.6817, 0.8355, 0.8974], ["O", 0.494, 0.8026, 0.2745], ["Si", 0.3849, 0.0899, 0.4143], ["Si", 0.4605, 0.0031, 0.5525], ["O", 0.8759, 0.0637, 0.3306], ["O", 0.7863, 0.1434, 0.246], ["O", 0.2427, 0.9725, 0.3884], ["N", 0.0208, 0.1459, 0.4832], ["Si", 0.8648, 0.5954, 0.8108], ["O", 0.3301, 0.9052, 0.7843], ["O", 0.3538, 0.4593, 0.2522], ["Hf", 0.7193, 0.9966, 0.752], ["O", 0.8056, 0.6749, 0.8468], ["O", 0.922, 0.6838, 0.6532], ["O", 0.6462, 0.6314, 0.2369], ["O", 0.515, 0.8957, 0.5371], ["N", 0.0594, 0.3276, 0.2876], ["O", 0.2681, 0.2594, 0.3541], ["Si", 0.0284, 0.5599, 0.2324], ["O", 0.0433, 0.4916, 0.592], ["O", 0.97, 0.6798, 0.4109], ["O", 0.9593, 0.5697, 0.5033], ["Si", 0.2265, 0.035, 0.5134], ["N", 0.2588, 0.6411, 0.6703], ["N", 0.9181, 0.6763, 0.7537], ["O", 0.5984, 0.0572, 0.7895], ["O", 0.5614, 0.8253, 0.4253], ["Hf", 0.7803, 0.5391, 0.702], ["O", 0.2997, 0.9492, 0.5329], ["O", 0.0575, 0.4584, 0.7395], ["O", 0.559, 0.1669, 0.536], ["O", 0.8065, 0.399, 0.4276], ["N", 0.0333, 0.2332, 0.6914], ["Si", 0.8723, 0.5558, 0.4506], ["O", 0.0402, 0.6169, 0.2919], ["N", 0.5628, 0.3758, 0.7156], ["N", 0.9799, 0.9836, 0.3992], ["O", 0.2761, 0.8386, 0.2743], ["Hf", 0.5254, 0.412, 0.7904], ["Hf", 0.0842, 0.2575, 0.5485], ["Si", 0.2186, 0.5594, 0.7263], ["O", 0.5358, 0.6682, 0.5374], ["H", 0.7436, 0.7898, 0.2235], ["H", 0.252, 0.6205, 0.1988], ["H", 0.6106, 0.5612, 0.2109], ["H", 0.8236, 0.9452, 0.1968], ["H", 0.7672, 0.8815, 0.9165], ["H", 0.5176, 0.4808, 0.892], ["H", 0.5333, 0.881, 0.8571], ["H", 0.9856, 0.5756, 0.8752]]}, "definitions": "The barrier for holes is the channel's valence edge less the insulator's, and that for electrons is the insulator's conduction edge less the channel's. By our own rule, the glass's valence edge passes over one filled level for every 20 anions, which in oxides usually puts it 0.2 to 0.7 eV under the highest, and with nitrogen can put it further. Its conduction edge passes over up to as many empty levels that are spread over fewer than ten atoms.", "run_times": ["r²SCAN and HSE06 on the channel in our DFT code, 2 runs (3 to 12 atoms): 22 to 28 s each on 16 vCPUs (AMD EPYC, Intel Xeon).", "melt, quench and vibrations of the glass with PET-MAD, 6 runs (113 atoms): 1,573 to 2,464 s each on 4 vCPUs (AMD EPYC, Intel Xeon).", "r²SCAN relaxation of the glass in our DFT code, 6 runs (113 atoms): 252 to 396 s each on 16 vCPUs (AMD EPYC).", "levels of the glass in our DFT code, once with HSE06 and twice with dielectric-dependent PBE0, 6 runs (113 atoms): 564 to 727 s each on 16 vCPUs (AMD EPYC, Intel Xeon).", "melt and quench of the film with PET-MAD, 16 runs (133 atoms): 2,089 to 2,672 s each on 4 vCPUs (AMD EPYC).", "relaxation of the sheet on the film with PET-MAD and D3, 16 runs (169 atoms): 329 to 897 s each on 4 vCPUs (AMD EPYC).", "r²SCAN+rVV10 relaxation of the stack in our DFT code, 16 runs (169 atoms): 70 to 171 s each on 16 vCPUs (AMD EPYC, Intel Xeon)."]}